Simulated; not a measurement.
{"formula": "CeRhSi", "space_group": "Pnma", "property": "relaxed structure and formation energy", "method": {"name": "r²SCAN", "program": "dft", "known_error": "On alloys and other crystals with few anions or none in our tests, it missed measured formation enthalpies by 0.05 eV per atom and volumes by 1.5% on average. Its competing phases and elements may have used any of our builds. Put on one zero, their energies agreed within 0.13 meV per atom in nine of ten, but about one magnetic run in fifty ended in another state."}, "notes": ["A learned potential took the relaxation's first steps, and DFT finished it. No distortion of lower symmetry was looked for, except any that an order of spins or orbitals brings, so the crystal may be unstable against one.", "The hull is built from a list of measured and predicted phases of these elements, in the same method. Most of those were relaxed by a learned potential and then loosely by DFT, which in a few left the potential's cell as it was.", "In our tests the cohesive energies of 22 transition metals missed by 0.4 eV per atom on average, and a compound carries its elements' errors in proportion.", "The formation energy is relative to fcc Ce, fcc Rh and diamond Si.", "r²SCAN leaves the 4f electron of trivalent Ce at the Fermi level, which can make an insulator a metal. A partly filled 4f shell has several states in r²SCAN, and a calculation can end in one that is up to 0.1 eV per atom above the lowest.", "In our tests on intermetallic compounds and pnictides of trivalent Ce, HSE06 closed so narrow a gap in about half, and widened it in most others. So the gap in r²SCAN can be too wide as well as too narrow, and the crystal may be a metal.", "r²SCAN can choose the wrong magnetic order, or give one to a crystal that really has none.", "The moment on Ce is the spin alone, without the orbital moment, which opposes the spin and is usually larger."], "caution": "Some of these results are doubtful; see the notes after them.", "structure": {"cell": {"a": 7.407, "b": 4.365, "c": 6.85}, "sites": [["Ce", "4c", 0.0118, 0.25, 0.1612], ["Rh", "4c", 0.367, 0.25, 0.9284], ["Si", "4c", 0.1922, 0.25, 0.6129]], "relaxed_in": "r²SCAN", "before_relaxation": {"source": "a calculated one from the Alexandria database", "space_group": "Pnma", "cell": {"a": 7.329, "b": 4.231, "c": 7.08}, "sites": [["Ce", "4c", 0.0077, 0.25, 0.1626], ["Rh", "4c", 0.3632, 0.25, 0.933], ["Si", "4c", 0.1984, 0.25, 0.6134]]}}, "values": {"formation_energy_eV_per_atom": -1.009, "energy_above_hull_meV_per_atom": 2, "cohesive_energy_eV_per_atom": 5.7, "band_gap_eV": 0.11, "gap_is_direct": false, "least_direct_gap_eV": 0.2, "density_g_per_cm3": 8.13, "volume_Å3_per_atom": 18.46, "magnetic_order": "antiferromagnetic", "kind_of_order_is_decided_in_this_method": false, "net_moment_μB_per_formula_unit": 0.0, "dimensions_of_bonding": 3, "is_polar": false, "nearest_neighbours_Å": {"Rh–Si": 2.43, "Ce–Rh": 2.99}, "neighbours": {"Ce": "4 Rh (2 at 2.99, 1 at 3.01 and 1 at 3.08 Å), 6 Si at 3.02 to 3.37 Å and 4 Ce (2 at 3.11 and 2 at 3.90 Å) [2 more Rh at 3.61 Å]", "Rh": "4 Si (1 at 2.43, 1 at 2.52 and 2 at 2.56 Å), 4 Ce (2 at 2.99, 1 at 3.01 and 1 at 3.08 Å) and 2 Rh at 3.10 Å", "Si": "4 Rh (1 at 2.43, 1 at 2.52 and 2 at 2.56 Å) and 6 Ce at 3.02 to 3.37 Å [1 more Ce at 3.99 Å]"}, "shortest_distances_of_other_pairs_Å": {"Si–Si": 3.91}, "lowest_mixture_of_other_formulas": [{"formula": "Ce2Rh3Si3", "space_group": "Pmmn", "share_of_atoms": 0.485, "formation_energy_eV_per_atom": -1.097, "structure_is_by_analogy": true}, {"formula": "Ce4Rh4Si3", "space_group": "C2/c", "share_of_atoms": 0.333, "formation_energy_eV_per_atom": -0.992, "structure_is_from": "the Materials Project"}, {"formula": "Ce3RhSi2", "space_group": "Pnma", "share_of_atoms": 0.182, "formation_energy_eV_per_atom": -0.813, "structure_is_from": "Alexandria"}], "energy_above_that_mixture_meV_per_atom": 2}, "notes_on_the_results": {"notes": ["Another structure of this formula, one from the Materials Project in space group P2_13, lies 17 meV per atom above the crystal.", "Not all of this formula's structures in our list were calculated, and another may lie nearer to the crystal in energy than the one that is 17 meV per atom higher.", "The relaxed crystal is itself among the listed phases, one built by analogy with a form of YRhSi.", "The magnetic order is undecided, since the states that were compared may fill their orbitals differently.", "The band gap is indirect, from a point near k = (0, 0.33, 0) to a point near k = (0.33, 0.42, 0.37). The least direct gap lies at a point near k = (0.33, 0.43, 0.15). Here k is in the reciprocal axes of the conventional cell."]}, "run_times": {"relaxation_and_ground_state": ["The learned potential PET-MAD, first guess at the structure, which DFT may not use (12 atoms): 9 s on 4 vCPUs (AMD EPYC).", "r²SCAN single point, 3 runs (12 atoms): from 16 s (224 k-points, light settings) to 46 s (168 k-points, spin-polarised) on 4 vCPUs (AMD EPYC), summing to 88 s.", "r²SCAN single point, 18 runs (spin-polarised): from 11 s (12 atoms, 240 k-points, light settings) to 51 s (24 atoms, 5×5×5 k-mesh, light settings) on 16 vCPUs (AMD EPYC), summing to 6.8 min.", "r²SCAN relaxation, 2 runs (12 atoms, spin-polarised): 24 s (90 k-points, 6 steps) and 32 s (180 k-points, 7 steps) on 16 vCPUs (AMD EPYC).", "r²SCAN single point with band energies, 3 runs (12 atoms, 168 k-points, spin-polarised): from 18 s (bands at 15 k-points) to 30 s (bands at 127 k-points) on 16 vCPUs (AMD EPYC), summing to 71 s.", "Together these used 2.5 vCPU-hours."]}}